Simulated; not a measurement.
{"fragment": "SiCl2N(CH3)2", "formula": "SiC2H6NCl2", "face": "ZrSi₂(021)", "about": "Part of a network of reactions for the thermal atomic layer deposition of ZrSi2 on itself. The slab was cut from the crystal at rev-vdW-DF2's lattice (a = 3.698, b = 14.789, c = 3.674 Å), and is 8.9 Å thick, with its lowest 56% of atoms held and Si outermost. In rev-vdW-DF2 it had the lowest surface energy, by only 2.8%, of 36 endings of 9 low-index faces that aren't polar, each in its smallest cell, at chemical potentials midway between those of the film's equilibria with its two neighbouring solids. In rev-vdW-DF2's tests of this slab with Cl, CO and an adatom, a finer k-mesh than the energies' moved an energy of adsorption by up to 0.02 eV (1.3%), a wider cell (where the site was the same) by 0.03 eV (2.3%), and more held layers by 0.10 eV (7.1%), where the percentages are of those energies' mean size. By rev-vdW-DF2's static energies this ending would take up more Si even at the film's Si-poor limit, so a lone fragment here binds to a face that would probably be partly covered.", "method": "Plane-wave PAW DFT. rev-vdW-DF2 made the structures and vibrations, from starts that learned potentials proposed, and r²SCAN+rVV10, optB88-vdW and RPBE are single points on those structures. optB88-vdW is close kin to rev-vdW-DF2, so their agreement shows little, and RPBE has no dispersion, so it binds large fragments too weakly. A star marks what is adsorbed. Each fragment is alone in its cell on a clean face, where a film that grows is crowded and rough. Energies are electronic, with no zero-point energy unless they say so. The slab is Zr18Si36, with its lowest 30 atoms held, in a cell of 0.92 nm² by 25 Å, with a dipole correction. Its k-mesh is 2×2 shifted for structures and 3×3 for energies, which are extrapolated from a Gaussian smearing of 0.2 eV. Each energy had a search for lower electronic states. rev-vdW-DF2's also tested for a magnet, and the other methods have spin only where it found one. Free molecules and solids were relaxed in rev-vdW-DF2 too, in cells and meshes of their own, and each method has one cutoff for them and the slab. Atoms count as bonded within 1.22 times the sum of their covalent radii plus 0.1 Å, and hollows of different stacking aren't told apart. Wavenumbers are with the slab held still, so by the reduced mass the stretch of a bond to one of its atoms is too low, by up to about half where that atom is much the lighter.", "search": "The learned potential PET-MAD relaxed 112 starts, which were made by docking it at random sites. It then tried 96 changes to the lowest. Another learned potential relaxed 144 more starts. DFT relaxed 5 of the proposed structures.", "known_errors": ["Against 9 binding energies of H, O and small molecules on Ru, Rh and Ir, derived from measurements, the mean absolute error was 0.33 eV (29% of the mean size) in rev-vdW-DF2, 0.49 (43%) in r²SCAN+rVV10, 0.33 (29%) in optB88-vdW and 0.29 (25%) in RPBE. In rev-vdW-DF2, all of them were too strong. RPBE's error is mostly that of NH₃ and two alkanes, which it binds too weakly or not at all. In rev-vdW-DF2, 7 differences between them of over 0.2 eV (0.61 on average) were 25% off, and 100% had the right sign. So rev-vdW-DF2 missed our pass mark (0.2 eV and 25%, with differences under 50% off and 85% right in sign). Trends between faces are barely tested. No measured case had a halogen, a precursor or a large ligand, or was on Mo or a compound.", "A random 75 early fragments were searched again, about three times as hard and from another seed. In rev-vdW-DF2 that found a state over 0.1 eV lower (3% of a mean formation energy) in 6 of them, by at most 0.8 eV. The larger ones among them had had about 50 to 65 starts on PET-MAD, where later ones have 112."], "first_starts_that_became_something_else_on_PET-MAD": {"SiClN(CH3)2* + Cl*": 17}, "formation_energy_eV": {"reaction": "2 CH4(g) + NH3(g) + SiH4(g) + 2 HCl(g) → SiCl2N(CH3)2* + 5.5 H2(g)", "rev-vdW-DF2": -1.51, "r²SCAN+rVV10": -1.44, "optB88-vdW": -1.67, "RPBE": 0.37, "range": "2.04 eV, 164% of their mean size (0.23 eV without RPBE)", "signs": "differ, but only by RPBE's"}, "in_rev-vdW-DF2": {"bonded": "Si to 1 Si; Cl to 1 Zr", "bonds_to_the_slab_Å": {"Si10–Si(s)": [2.33], "Cl11–Zr(s)": [2.97]}, "own_bonds_Å": {"C1–N5": 1.46, "N5–C6": 1.46, "N5–Si10": 1.71, "Si10–Cl11": 2.12, "Si10–Cl12": 2.09}, "bader_charge_e": -0.29, "bader_charges_e": {"C1": 0.34, "N5": -1.47, "C6": 0.34, "Si10": 1.95, "Cl11": -0.76, "Cl12": -0.75}, "work_function_eV": {"clean": 4.95, "with_it": 4.47}, "d_band_centre_of_the_bonded_atoms_when_clean_eV": 1.3, "largest_move_of_a_slab_atom_Å": 0.22, "wavenumbers_cm-1": "35 44 56 74 93 106 119 136 161 166 207 256 283 300 390 447 505 671 978 1056 1076 1123 1150 1277 1399 1416 1424 1432 1442 1466 2889 2893 2931 2939 3008 3035", "poses_and_their_eV_above_it_on_the_structures_mesh": [["Si to 1 Si; Cl to 1 Zr", 0.0], ["Si to 1 Si", 0.07], ["N to 1 Si; Si to 1 Si and 1 Zr; Cl to 1 Zr", 0.11], ["N to 1 Si; Si to 1 Si", 0.17]], "structure_Å": "C1 0.00 0.00 3.03; H2 0.05 0.07 4.13; H3 -1.00 0.33 2.71; H4 0.74 0.69 2.60; N5 0.27 -1.37 2.61; C6 1.62 -1.82 2.95; H7 1.79 -2.84 2.60; H8 1.77 -1.79 4.04; H9 2.38 -1.16 2.47; Si10 -0.77 -2.39 1.72; Cl11 -2.72 -1.57 1.93; Cl12 -0.78 -4.27 2.63; Si(s) -0.55 -2.73 -0.57; Zr(s) -2.91 -1.20 -1.01"}, "run_times": ["a search for a fragment's poses with the learned potential PET-MAD (66 atoms): 560 s on 16 vCPUs (AMD EPYC).", "relaxations with a learned potential, and not DFT (66 atoms): 29 s on one shared H100.", "rev-vdW-DF2 relaxation of a slab, 6 runs (54 to 66 atoms): 18 to 190 s each on 16 vCPUs (AMD EPYC, Intel Xeon).", "rev-vdW-DF2 single point on a slab, with a search for lower electronic states, 4 runs (54 to 66 atoms): 11 to 228 s each on 16 vCPUs (AMD EPYC, Intel Xeon).", "r²SCAN+rVV10 single point on a slab, with a search for lower electronic states, 2 runs (54 to 66 atoms): 69 to 105 s each on 16 vCPUs (AMD EPYC, Intel Xeon).", "optB88-vdW single point on a slab, with a search for lower electronic states, 2 runs (54 to 66 atoms): 47 to 50 s each on 16 vCPUs (Intel Xeon).", "RPBE single point on a slab, with a search for lower electronic states, 2 runs (54 to 66 atoms): 16 to 18 s each on 16 vCPUs (AMD EPYC).", "rev-vdW-DF2 force constants of an adsorbate by finite differences in the DFT code, 2 runs (66 atoms): 386 to 660 s each on 16 vCPUs (AMD EPYC, Intel Xeon)."]}